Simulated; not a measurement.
{"formula": "RbAgGa2Cl8", "space_group": "P-3", "property": "effective masses", "method": {"name": "r²SCAN+rVV10 without spin–orbit coupling or phonons, as the bare bands' conductivity masses, averaged over each edge's carriers at 300 K", "program": "The DFT code and BoltzTraP2 26.3.1", "known_error": "We have no test on bands as narrow as its holes', whose masses depend strongly on the functional, and whose real carriers often hop as small polarons, while in our tests the electrons' masses of 12 semiconductors were 8% off HSE06's."}, "notes": ["A carrier's mass is the harmonic mean over directions.", "The distance to the next band is the least at one k-point, among the states within 0.1 eV of the edge.", "The remaining notes are on the crystal's structure and ground state.", "r²SCAN+rVV10 puts Cu's and Ag's filled d levels too high, so such a compound's gap is typically 1 to 2 eV too narrow, and can close."], "values": {"electron_mass_mₑ": 0.48, "electron_masses_by_direction_mₑ": {"in the ab plane": 0.47, "along c": 0.49}, "electron_density_of_states_mass_mₑ": 0.47, "effective_density_of_conduction_states_at_300_K_per_cm3": 8e+18, "conduction_bottom_at": "Γ", "distance_to_the_next_conduction_band_eV": 0.97, "hole_mass_mₑ": 7.7, "hole_masses_by_direction_mₑ": {"in the ab plane": 7.4, "along c": 8.5}, "hole_density_of_states_mass_mₑ": 12, "effective_density_of_valence_states_at_300_K_per_cm3": 9.9e+20, "valence_top_at": "M", "distance_to_the_next_valence_band_eV": 0.0}, "structure": {"cell": {"a": 6.319, "c": 9.174}, "sites": [["Rb", "1a", 0, 0, 0], ["Ag", "1b", 0, 0, 0.5], ["Ga", "2d", "1/3", "2/3", 0.2473], ["Cl", "2d", "1/3", "2/3", 0.0093], ["Cl", "6g", -0.0002, 0.3407, 0.3192]], "relaxed_in": "r²SCAN+rVV10", "starting_structure": "a calculated one from the Alexandria database"}, "ground_state": {"method": "r²SCAN+rVV10", "program": "dft", "energy_above_hull_meV_per_atom": 0, "magnetic_order": "none"}, "run_times": {"this_property": ["r²SCAN+rVV10 single point with band energies, 5 runs (12 atoms, 36 k-points): from 10 s (bands at 38 k-points) to 28 s (bands at 320 k-points) on 16 vCPUs, summing to 89 s.", "BoltzTraP2, band interpolation and Boltzmann transport (12 atoms, 3 bands, 397 irreducible k-points): 3 s on 4 vCPUs (AMD EPYC).", "Together these used 24 vCPU-minutes."]}}